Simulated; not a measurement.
{"material": "amorphous Al₀.₇Ta₀.₃O₁.₅₄N₀.₁₇ on GaN", "family": "amorphous insulators on GaN and silicon carbide", "design": {"channel": "GaN", "host": "Al", "guest": "Ta", "share": 0.3, "nitrogen": 0.1}, "what": "band alignment of amorphous Al₀.₇Ta₀.₃O₁.₅₄N₀.₁₇ on GaN(0001)", "method": "The line-up is the mean of 10 stacks in r²SCAN, and the insulator's edges are the median of 6 vibrating cells in dielectric-dependent PBE0. All were quenched with the learned potential PET-MAD. The channel's edges are HSE06's, with spin–orbit coupling. The code is our DFT code, but for the channel's lattice and spin–orbit shift and the permittivity, which are VASP's. The interfaces are abrupt, with no interlayer. A stack has a gap if r²SCAN gives it over 0.3 eV at its one k-point. The others are averaged in, and the barriers are unsound if they are the majority. VASP is version 6.6.1, in our patched build r9 for the channel, and our patched build r10 for the permittivity. Stacks and cells of the glass are tested by their structures, with limits of our own, and those that fail are left out of the means. A stack fails if no chain of bonds leads through its insulator, if it holds a molecule of N₂, or if it partly crystallised. A cell of the glass fails for either of the last two reasons, and also counts as partly crystallised if neighbouring cations' bond-order vectors q₆ overlap by over 0.5 on average. One with a bond between two anions is also run in r²SCAN on 2×2×2 k-points, and fails unless it has a gap of at least 0.5 eV there. Any that fail several tests are counted under only one. The method's own check against measurements was made without these tests. In 4 of the 6 cells of the glass that count, the conduction edge passes over a different number of empty levels in the snapshot than at rest, so its shift with the vibrations is partly a change of level. PET-MAD gives forces in two ways, as the gradient of its energy and by a quicker direct prediction, which needn't agree with it. The glass alone was quenched with the gradient. The stacks, and the glasses in the method's own check against measurements, were quenched with the direct forces. On average, the middles of the stacks' films are 96% as dense as the glass. The optical permittivity is from r²SCAN in VASP.", "check_against_measurements": {"summary": "Barriers for holes were compared with 18 photoemission values from three groups, mostly of simple oxides on GaN. A change of insulator within one group's values was 0.63 eV off, against 1.03 eV for predicting no change, but among the metal oxides alone it was hardly better than predicting no change. Barriers for electrons failed the same check (1.6 eV off, no better than no change), and oxynitrides, the interface's own dipole and the other properties are unchecked.", "properties": {"barrier for holes": {"bar": "missed, with an error in a change of 0.63 eV, where 0.5 was allowed and predicting no change gives 1.03", "least_change_taken_as_resolved": "0.65 eV"}}, "failed": {"barrier for electrons": "an error in a change of 1.63 eV, against a bar of 0.50 and 1.60 for predicting no change"}}, "known_limit": "Against 12 measured cases on GaN and SiC, ten of this method's conduction edges were within about 0.8 eV, as often high as low. MgO's was about 3 eV too low, and that of an oxide of Al and Ti 1.5 eV too high. So a change in the barrier for electrons between insulators was no better than predicting none.", "caveats": ["By our own rule, a cell is partly crystallised if its cations' strongest Bragg peak is over half a perfect crystal's. Glassy ones have 0.15 to 0.4 of it, and some lie between.", "The hybrid's gaps of these glasses can miss those of real films by about 2 eV either way. Silica's is 9.9 eV against a measured 8.9 (Afanas'ev and Stesmans, 2000), and MgO's barriers on GaN are 2.3 eV for holes and 0.1 for electrons, against a measured 1.2 and 2.8 (Supardan and colleagues, 2019)."], "against_photoemission": "This very pair wasn't compared. In the check's Al₂O₃ on GaN, the insulator's conduction edge over the channel's valence edge is 0.13 eV above the median of 3 series of measurements (whose values span 0.8 eV), and the barrier for holes is within 0.1 eV of the median of 2 series of measurements (whose values span 0.8 eV). Nitrogen moves the valence edge, and this design may miss by another amount.", "percent_of_stacks_with_a_gap": 100.0, "channel_gap_ev": 3.154, "values": {"electron_barrier_ev": 1.932, "hole_barrier_ev": 1.088, "insulator_gap_ev": 6.175, "density_g_cm3": 4.768, "optical_permittivity": 3.264}, "standard_errors_of_sampling": {"electron_barrier_ev": 0.138, "hole_barrier_ev": 0.138, "insulator_gap_ev": 0.144, "density_g_cm3": 0.091, "optical_permittivity": 0.054}, "tests_of_the_structures": {"stacks": {"calculated": 10, "passed": 10}, "cells_of_the_glass": {"calculated": 6, "passed": 6}}, "definitions": "The barrier for holes is the channel's valence edge less the insulator's, and that for electrons is the insulator's conduction edge less the channel's. By our own rule, the glass's valence edge passes over one filled level for every 20 anions, which in oxides usually puts it 0.2 to 0.7 eV under the highest, and with nitrogen can put it further. Its conduction edge passes over up to as many empty levels that are spread over fewer than ten atoms.", "run_times": ["r²SCAN and HSE06 on the channel's crystal in our DFT code (4 atoms): 11 s on 16 vCPUs (Intel Xeon).", "melt and quench of the insulator on the channel with PET-MAD, 10 runs (296 atoms): 775 to 1,943 s each on 16 vCPUs (AMD EPYC, Intel Xeon).", "r²SCAN relaxation of the stack in our DFT code, 10 runs (386 atoms): 310 to 658 s each on 16 vCPUs (AMD EPYC, Intel Xeon).", "melt, quench and vibrations of the glass with PET-MAD, on its energy's gradient, 6 runs (117 atoms): 4,032 to 4,172 s each on 4 vCPUs (AMD EPYC).", "r²SCAN relaxation of the glass in our DFT code, 6 runs (117 atoms): 102 to 242 s each on 16 vCPUs (AMD EPYC, Intel Xeon).", "levels of the glass in our DFT code, once with HSE06 and twice with dielectric-dependent PBE0, 6 runs (117 atoms): 168 to 383 s each on 16 vCPUs (AMD EPYC, Intel Xeon)."]}